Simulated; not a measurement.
{"title": "Selective deposition: a molecule's loss from a full layer of nPrCOOH [butanoic acid] on amorphous Si₃N₄ with 4.3 NH₂ and 4.3 NH per nm², by heat", "notation": "A star marks what is bound to the surface. Where an atom or a bond is called the face's, it may be the layer's.", "scope": "Only a few sorts of loss were searched, and “the by-product” is whatever leaves the layer. The molecule's going back as it came isn't among them. A step that takes a proton of the face's was tried only for a molecule with one nearby. No other isomer of what leaves was searched.", "series": [{"series": "Selective deposition: a molecule's loss from a layer of nPrCOOH [butanoic acid] on each surface, by heat", "what_changes": "the surface"}, {"series": "Selective deposition: a molecule's loss from a layer of each inhibitor on amorphous Si₃N₄ with 4.3 NH₂ and 4.3 NH per nm², by heat", "what_changes": "the inhibitor"}], "method": {"slab": "The slab was cut from a glass that learned NEP potentials quenched from the melt, and that r²SCAN+rVV10 relaxed to zero stress. Its lower part is held, and the cut bonds there are capped with H. The learned PET-MAD-S 1.6 annealed both the glass and the slab's top, and r²SCAN+rVV10 then chose among several forms. It carries a layer of C₄H₇O₂ from nPrCOOH, held by O–Si bonds, in place of some of the face's NH₂ (nPrCOOH + NH₂* → C₄H₇O₂* + NH₃), with 5 in the cell, or 4.3 per nm². Learned potentials proposed that packing, and it's full by our own criterion. For each sort of loss up to three molecules were tried, from the half that the potential finds better held (or the nearest pairs, for a disulfide), and the easiest is given. A weaker one may go sooner, and the last ones later. For this record DFT relaxed all but the 39 held atoms of the slab's 155 (Si₃₁C₂₀H₅₃N₄₁O₁₀), in a periodic cell of 10.73 by 10.87 Å at 87° (1.16 nm²) that is 30 Å high.", "dft": "Plane-wave PAW DFT, with a cutoff of 540 eV (around which the plane waves fade out), the Γ point alone, Gaussian smearing of 0.01 eV and a dipole correction. Each gas is one molecule in a box, at the same cutoff. Structures were converged on r²SCAN+rVV10's own forces, to 0.03 eV/Å unless a doubt says otherwise, by our optimiser, in which a learned potential only chooses the next point. Each energy is then a single point with a search for lower electronic states, magnetic ones included. The values in HSE06-D3(BJ), optB88-vdW, rev-vdW-DF2 and ωB97M-V are such single points on r²SCAN+rVV10's structures, and not those methods' own minima or saddles.", "search_for_reactions": "The sorts of reaction were chosen by rule, from the molecule's groups and the face's sites. Each was searched with the potential PET-MAD (PET-MAD-S 1.6, learned from r²SCAN without spin), with D3(BJ) added, from many conformers at a few sites of each kind, by climbing from half-made bonds and by driving them. DFT followed the likeliest paths of the likeliest sorts, going by their tops and by how firmly their products are held. A product is its own path's, and a lower one may lie at another site. A saddle has a negative curvature in DFT, and was followed down on both sides. No barrier was searched for between the layer and a path's own start. A lower path, or another reaction altogether, may exist.", "warnings": "The optimiser's points go through the program's interface for dynamics, which can warn of a trajectory's energy whenever the search jumps to an unrelated structure. A real change of electronic state at a given structure shows against its single point, and is then listed as a doubt.", "states": "All of these are r²SCAN+rVV10's, unless a key names another method. An atom's number is its place in the cell, and a bonded neighbour is any atom within about 1.3 times the sum of the covalent radii, which at a saddle can be a mere contact. Energies count from the surface before the step, with any arriving gas far away. An imaginary wavenumber is from DFT's curvature along a direction that the optimiser's model gave, so its size is a lower limit. A slab's gap and edges are those of the whole thin slab at its k-points, surface states and underside included, so they aren't the material's own. Where a molecule has no bound empty level, its LUMO is a state of its box. The dipole is the whole cell's, and is positive where its positive end is on top. Lists of vibrations hold the other atoms still, and so can give a smaller imaginary one. Positions are those of the molecule and the atoms that hold it, with the vacuum along +z."}, "known_errors": ["This method's transition states missed our check against measurements: r²SCAN+rVV10 put 18 of 19, mostly of small molecules on silicon and metals, lower against the gas than experiments do, and was off by 0.38 eV on average (76% of their mean size, or 3.7 decades in a rate at 250 °C), and rev-vdW-DF2 by 0.30 eV (59%). A second check judged r²SCAN+rVV10's mean errors by pass marks that we fixed beforehand. Its measurements are mostly of small molecules, and its desorptions mostly of weakly bound ones, near 200 K. The 55 free-energy barriers to desorption from metals were 22% off, mostly too high, which passes, but is no better than guessing one value for all (rev-vdW-DF2 was 30% off, mostly too low, and misses). Without Au and Ag r²SCAN+rVV10's error is 32%, which would miss. The 31 on bare oxides and graphite were 18% off, which passes (rev-vdW-DF2 was 29% off, and misses). The 20 prefactors of desorption were 1.5 decades off, mostly too high, which only just passes, but is no better than guessing one value for all. The 16 free-energy barriers to a first reaction on metals were 26% off, mostly too low, which misses (rev-vdW-DF2 was 26% off, mostly too low, and misses). The 14 free-energy barriers to a layer's decomposition on metals were 51% off, mostly too high, which misses, and is no better than guessing one value for all (rev-vdW-DF2 was 50% off, and misses). The worst was four times too high, in a perfect layer that left its fragments no free site, and 3 more layers gave no value. The 10 chances that a precursor reacts at a collision were 4.2 decades off, too high in 8, which misses, and is no better than guessing one value for all (rev-vdW-DF2 was 4.0 decades off, too high in 8, and misses). About half of those references are our estimates from the dose that saturates a face, whereas the calculation is for its best site. The 12 chances that H₂ or CH₄ reacts at a collision with a metal were 1.6 decades off, too high in 12, which passes (rev-vdW-DF2 was 1.0 decades off, too high in 10, and passes). The 43 full layers' densities were 27% off, which misses. On metals the outcome was right for 42 of 43 molecules that react on heating, and 18 of 27 that leave whole, which misses. Another 5 of its slowest cases hadn't ended. No rate was checked for a precursor of Mo, Ru or Hf, on a native oxide, or for any precursor on a layer.", "Outside the rates, energies are electronic ones, extrapolated to no smearing, with no zero-point, thermal or entropy terms and no spin–orbit coupling. They hold for this slab and coverage, and the slab's size wasn't varied for this case.", "The layer is one small, perfect patch, and its neighbours' rearranging adds noise to every energy. A molecule beside a gap, a step or an earlier loss may go much sooner. One that has made further bonds to the face or to its neighbours, which this layer leaves out, may go much later.", "These are calculated steps on ideal slabs, and no forecast of whether or where a film grows, even where the methods agree. A rule that we built on such steps called 22 of 50 published cases of selective deposition rightly (44%), where always saying “no selectivity” gets 25.", "The Si₃N₄ slab isn't in its lowest form. The values here count from the slab as it was prepared, unless they say otherwise."], "doubts": ["This is one patch of 1.2 nm² of one glass, whose sites differ from each other and from other patches'. Its top has tetrahedra that share an edge, which may be unusually reactive.", "Some of these results are doubtful; see the notes after them."], "reactions": [{"sort": "loss of its tail with a proton of the face's", "equation": "C₄H₇O₂* + H* → C₃H₈ + CO₂*", "reacting_bonds": {"where_the_path's_search_began": "with the proton of an NH bonded to two Si, for the second molecule that was tried", "bonds_to_form": ["H88–C106"], "bonds_to_break": ["C107–C106", "N67–H88"], "pairs_that_the_search_drew_together": ["C107–N67"]}, "outcome": "One saddle was found on the path.", "values": [{"quantity": "energy of the highest saddle, from the surface before it", "eV": {"r²SCAN+rVV10": 3.61, "HSE06-D3(BJ)": 3.77, "optB88-vdW": 3.51, "rev-vdW-DF2": 3.42, "ωB97M-V": 4.01}, "agreement": "The slab's 5 methods with dispersion agree on the sign, and span 0.59 eV, or 16% of r²SCAN+rVV10's value."}, {"quantity": "reaction energy with all the products on the surface, from the surface before it", "eV": {"r²SCAN+rVV10": 0.32, "HSE06-D3(BJ)": 0.26, "optB88-vdW": 0.24, "rev-vdW-DF2": 0.19, "ωB97M-V": 0.4}, "agreement": "The slab's 5 methods with dispersion agree on the sign, and span 0.21 eV, or 66% of r²SCAN+rVV10's value."}, {"quantity": "reaction energy with the by-product in the gas, from the surface before it", "eV": {"r²SCAN+rVV10": 0.63, "HSE06-D3(BJ)": 0.58, "optB88-vdW": 0.7, "rev-vdW-DF2": 0.49, "ωB97M-V": 0.76}, "agreement": "The slab's 5 methods with dispersion agree on the sign, and span 0.27 eV, or 43% of r²SCAN+rVV10's value."}, {"quantity": "desorption energy of the by-product, which includes the surface's relaxation afterwards, with no barrier searched for", "eV": {"r²SCAN+rVV10": 0.31, "HSE06-D3(BJ)": 0.33, "optB88-vdW": 0.46, "rev-vdW-DF2": 0.3, "ωB97M-V": 0.35}, "agreement": "The slab's 5 methods with dispersion agree on the sign, and span 0.16 eV, or 52% of r²SCAN+rVV10's value."}], "states": [{"state": "the path's start", "is": "a minimum", "energy_eV": 0.09, "lengths_Å": {"H88–C106": 3.05, "C107–C106": 1.5, "N67–H88": 1.01, "C107–N67": 3.21}}, {"state": "the saddle", "is": "a saddle", "energy_eV": 3.61, "lengths_Å": {"H88–C106": 1.24, "C107–C106": 1.98, "N67–H88": 1.71, "C107–N67": 2.23}, "angles_deg": {"C107–C106–H88": 47, "N67–H88–C106": 175}, "imaginary_wavenumber_per_cm": 654, "bonded_neighbours_Å": {"N67": "Si60 1.71, Si52 1.73", "H88": "C106 1.24", "C106": "H115 1.09, H116 1.10, H88 1.24, C105 1.51", "C107": "O109 1.18, O108 1.28"}, "bader_charges_e": {"N67": -2.13, "H88": 0.2, "C106": -0.17, "C107": 2.02}, "gap_eV": {"r²SCAN+rVV10": 3.12, "HSE06-D3(BJ)": 4.13}, "dipole_e_Å": 0.24}, {"state": "the path's end", "is": "a minimum", "energy_eV": 0.32, "lengths_Å": {"H88–C106": 1.09, "C107–C106": 3.84, "N67–H88": 5.06, "C107–N67": 1.38}, "bonded_neighbours_Å": {"N67": "C107 1.38, Si52 1.78, Si60 1.78", "H88": "C106 1.09", "C106": "H88 1.09, H115 1.09, H116 1.09, C105 1.52", "C107": "O109 1.20, O108 1.38, N67 1.38"}, "bader_charges_e": {"N67": -1.93, "H88": -0.01, "C106": 0.04, "C107": 2.08}, "gap_eV": {"r²SCAN+rVV10": 4.06, "HSE06-D3(BJ)": 5.01}, "dipole_e_Å": -0.37}, {"state": "the surface after the step", "is": "a minimum", "lengths_Å": {"C107–N67": 1.38}, "bonded_neighbours_Å": {"N67": "C107 1.38, Si52 1.78, Si60 1.78", "C107": "O109 1.20, O108 1.38, N67 1.38"}, "bader_charges_e": {"N67": -1.93, "C107": 2.08}, "gap_eV": {"r²SCAN+rVV10": 4.07, "HSE06-D3(BJ)": 5.01}, "band_edges_from_the_vacuum_eV": {"r²SCAN+rVV10": {"highest_filled": -5.79, "lowest_empty": -1.72}, "HSE06-D3(BJ)": {"highest_filled": -6.45, "lowest_empty": -1.43}}, "dipole_e_Å": -0.33}, {"state": "the leaving gas", "is": "a molecule of C₃H₈", "lengths_Å": {"H88–C106": 1.09}, "bonded_neighbours_Å": {"H88": "C106 1.09", "C106": "H88 1.09, H115 1.09, H116 1.09, C105 1.52"}, "bader_charges_e": {"H88": -0.02, "C106": 0.05}, "homo_lumo_gap_eV": {"r²SCAN+rVV10": 7.93, "HSE06-D3(BJ)": 8.32}}], "vibrations_at_its_top": {"method": "r²SCAN+rVV10, harmonic, with imaginary wavenumbers written as negative", "moving_atoms": "C4H8NO2", "zero_point_energy_less_the_reactants_eV": -0.15, "wavenumbers_per_cm": [3105, 3092, 3072, 3048, 3021, 3012, 3004, 1666, 1568, 1494, 1490, 1473, 1457, 1438, 1398, 1363, 1337, 1281, 1212, 1142, 1126, 1094, 1040, 934, 928, 874, 805, 763, 682, 660, 591, 543, 435, 425, 392, 336, 267, 266, 243, 203, 179, 127, 94, 76, -650]}, "positions_Å": {"the saddle": "Si52 4.69 7.97 11.66; Si60 4.43 10.65 12.30; N67 5.28 9.21 12.70; H88 5.11 8.54 14.26; C104 4.07 8.72 17.62; C105 4.20 9.07 16.14; C106 4.91 7.99 15.36; C107 6.54 8.60 14.43; O108 6.99 7.54 13.87; O109 7.00 9.53 15.00; H110 3.56 9.51 18.17; H111 3.51 7.80 17.77; H112 5.06 8.59 18.07; H113 4.77 10.01 16.04; H114 3.22 9.26 15.70; H115 5.67 7.48 15.94; H116 4.31 7.20 14.88", "the surface after the step": "Si52 4.70 7.91 11.60; Si60 4.38 10.71 12.29; N67 5.27 9.21 12.66; C107 6.02 9.02 13.81; O108 6.80 7.89 13.76; O109 6.02 9.74 14.77"}}, {"sort": "leaving with a proton of the face's", "equation": "C₄H₇O₂* + H* → nPrCOOH", "reacting_bonds": {"where_the_path's_search_began": "with the proton of an NH bonded to two Si, for the second molecule that was tried", "bonds_to_form": ["H89–O109"], "bonds_to_break": ["N65–H89", "O108–Si64"]}, "outcome": "One saddle was found on the path.", "doubts": ["Some of these results are doubtful; see the notes after them."], "values": [{"quantity": "energy of the highest saddle, from the surface before it", "eV": {"r²SCAN+rVV10": 2.77, "HSE06-D3(BJ)": 2.72, "optB88-vdW": 2.67, "rev-vdW-DF2": 2.6, "ωB97M-V": 2.82}, "agreement": "The slab's 5 methods with dispersion agree on the sign, and span 0.22 eV, or 8% of r²SCAN+rVV10's value."}, {"quantity": "reaction energy with all the products on the surface, from the surface before it", "eV": {"r²SCAN+rVV10": 2.59, "HSE06-D3(BJ)": 2.56, "optB88-vdW": 2.49, "rev-vdW-DF2": 2.43, "ωB97M-V": 2.63}, "agreement": "The slab's 5 methods with dispersion agree on the sign, and span 0.20 eV, or 8% of r²SCAN+rVV10's value."}, {"quantity": "reaction energy with the by-product in the gas, from the surface before it", "eV": {"r²SCAN+rVV10": 4.39, "HSE06-D3(BJ)": 4.35, "optB88-vdW": 4.38, "rev-vdW-DF2": 4.08, "ωB97M-V": 4.5}, "agreement": "The slab's 5 methods with dispersion agree on the sign, and span 0.42 eV, or 10% of r²SCAN+rVV10's value."}, {"quantity": "desorption energy of the by-product, which includes the surface's relaxation afterwards, with no barrier searched for", "eV": {"r²SCAN+rVV10": 1.8, "HSE06-D3(BJ)": 1.79, "optB88-vdW": 1.89, "rev-vdW-DF2": 1.65, "ωB97M-V": 1.87}, "agreement": "The slab's 5 methods with dispersion agree on the sign, and span 0.24 eV, or 13% of r²SCAN+rVV10's value."}], "states": [{"state": "the saddle", "is": "a saddle", "energy_eV": 2.77, "lengths_Å": {"H89–O109": 1.13, "N65–H89": 1.6, "O108–Si64": 3.28}, "angles_deg": {"N65–H89–O109": 117}, "imaginary_wavenumber_per_cm": 1049, "bonded_neighbours_Å": {"Si64": "N65 1.63, N43 1.66, N55 1.69, O109 1.86", "N65": "Si64 1.63, Si47 1.66", "H89": "O109 1.13", "O108": "C107 1.20", "O109": "H89 1.13, C107 1.39, Si64 1.86"}, "bader_charges_e": {"Si64": 3.21, "N65": -2.27, "H89": 0.66, "O108": -1.22, "O109": -1.33}, "gap_eV": {"r²SCAN+rVV10": 3.35, "HSE06-D3(BJ)": 4.49}, "dipole_e_Å": 0.18}, {"state": "the path's end", "is": "a minimum", "energy_eV": 2.59, "lengths_Å": {"H89–O109": 1.04, "N65–H89": 2.17, "O108–Si64": 3.32}, "bonded_neighbours_Å": {"Si64": "N65 1.61, N43 1.67, N55 1.70, O109 1.92", "N65": "Si64 1.61, Si47 1.64", "H89": "O109 1.04", "O108": "C107 1.20", "O109": "H89 1.04, C107 1.40, Si64 1.92"}, "bader_charges_e": {"Si64": 3.19, "N65": -2.31, "H89": 0.7, "O108": -1.22, "O109": -1.32}, "gap_eV": {"r²SCAN+rVV10": 3.07, "HSE06-D3(BJ)": 4.2}, "dipole_e_Å": 0.31, "other_bonds_since_the_reactants": "Si64–O109 formed"}, {"state": "the surface after the step", "is": "a minimum", "bonded_neighbours_Å": {"Si64": "N65 1.60, N43 1.63, N55 1.67, Si47 2.56", "N65": "Si64 1.60, Si47 1.68"}, "bader_charges_e": {"Si64": 3.08, "N65": -2.28}, "gap_eV": {"r²SCAN+rVV10": 3.77, "HSE06-D3(BJ)": 4.7}, "band_edges_from_the_vacuum_eV": {"r²SCAN+rVV10": {"highest_filled": -5.47, "lowest_empty": -1.7}, "HSE06-D3(BJ)": {"highest_filled": -6.11, "lowest_empty": -1.41}}, "dipole_e_Å": -0.1}], "notes_on_the_results": {"doubts": ["At the path's start Si64–O108 parted already. No saddle was located for that, and one may lie higher."]}}], "rates": {"about": "Rates are by transition-state theory, from each named method's energies on r²SCAN+rVV10's structures, with a value for each temperature. The spread is the range of the methods' logarithms. rev-vdW-DF2 and optB88-vdW are close kin, so their agreement shows little. Gases are ideal, with their translation, rigid rotation, symmetry number and spin. Calculated vibrations are r²SCAN+rVV10's harmonic ones, of the whole molecule and of the surface's light atoms that it engages. A small imaginary one counts as real, and any under 50 cm⁻¹ is raised to that. Estimated vibrations come from a rule of ours, which turns a gas's rigid motions into soft vibrations and is fitted to calculated ones, so their prefactors are only typical ones. On 919 calculated states, most of them outside that fit, it misses the free energy's thermal part by 12% on average (about 13-fold in a rate at 280 °C), and by far more with bulky ligands, so it's shifted to match a like calculated state where there is one. Every site is taken to cover 0.2 nm², to match the calculated one, to ignore its neighbours and to trap each molecule that strikes it while it's empty. Desorption follows from that by detailed balance. “At once” marks a constant over kT/h, about 10¹³ s⁻¹, where this theory fails and no spread is given. A reaction's rate is how fast an unreacted site is converted for good, if that were its only reaction. A layer's group that leaves as a molecule counts as lost only once it's in the gas. Tunnelling, other conformers and a weakly bound molecule's free gliding are left out, so the spread isn't the whole error. These are single steps on an ideal face, and not rates of growth.", "celsius": [150, 250, 350, 450], "reactions": [{"equation": "C₄H₇O₂* + H* → C₃H₈ + CO₂*", "vibrations": "calculated", "over_its_transition_state": {"log10_prefactor_per_second_at_250_C": 13.3, "arrhenius_activation_energy_eV_at_250_C": {"r²SCAN+rVV10": 3.49, "rev-vdW-DF2": 3.3, "optB88-vdW": 3.39, "HSE06-D3(BJ)": 3.65, "ωB97M-V": 3.89}, "log10_rate_constant_per_second": {"r²SCAN+rVV10": [-28.3, -20.3, -14.9, -11.0], "rev-vdW-DF2": [-25.9, -18.4, -13.3, -9.7], "optB88-vdW": [-27.0, -19.3, -14.1, -10.3], "HSE06-D3(BJ)": [-30.1, -21.8, -16.2, -12.1], "ωB97M-V": [-33.0, -24.2, -18.1, -13.8], "spread": [7.1, 5.8, 4.8, 4.1]}}, "log10_reverse_rate_constant_per_second": {"r²SCAN+rVV10": [-26.6, -19.4, -14.5, -10.9], "rev-vdW-DF2": [-25.9, -18.8, -14.0, -10.5], "optB88-vdW": [-26.4, -19.2, -14.3, -10.8], "HSE06-D3(BJ)": [-29.3, -21.5, -16.3, -12.4], "ωB97M-V": [-30.4, -22.5, -17.0, -13.1], "spread": [4.5, 3.7, 3.0, 2.6]}, "desorption_of_its_by_product": {"log10_rate_constant_per_second": {"r²SCAN+rVV10": ["at once", "at once", "at once", "at once"], "rev-vdW-DF2": ["at once", "at once", "at once", "at once"], "optB88-vdW": [11.3, 12.1, 12.7, 13.0], "HSE06-D3(BJ)": [12.9, "at once", "at once", "at once"], "ωB97M-V": [12.6, "at once", "at once", "at once"]}}, "log10_rate_per_site_per_second_if_it_were_the_only_reaction": {"r²SCAN+rVV10": [-28.3, -20.3, -14.9, -11.0], "rev-vdW-DF2": [-25.9, -18.4, -13.3, -9.7], "optB88-vdW": [-27.0, -19.3, -14.1, -10.3], "HSE06-D3(BJ)": [-30.1, -21.8, -16.2, -12.1], "ωB97M-V": [-33.0, -24.2, -18.1, -13.8], "spread": [7.1, 5.8, 4.8, 4.1]}}, {"equation": "C₄H₇O₂* + H* → nPrCOOH", "vibrations": "calculated and estimated", "over_its_transition_state": {"log10_prefactor_per_second_at_250_C": 13.2, "log10_rate_constant_per_second": {"r²SCAN+rVV10": [-18.6, -12.5, -8.4, -5.4], "rev-vdW-DF2": [-16.6, -10.9, -7.0, -4.2], "optB88-vdW": [-17.4, -11.6, -7.6, -4.7], "HSE06-D3(BJ)": [-18.1, -12.1, -8.0, -5.1], "ωB97M-V": [-19.3, -13.1, -8.8, -5.8], "spread": [2.7, 2.2, 1.8, 1.6]}}, "log10_rate_per_site_per_second_if_it_were_the_only_reaction": {"r²SCAN+rVV10": [-33.3, -23.5, -16.9, -12.2], "rev-vdW-DF2": [-29.6, -20.6, -14.4, -10.0], "optB88-vdW": [-33.2, -23.5, -16.9, -12.2], "HSE06-D3(BJ)": [-32.9, -23.2, -16.7, -12.0], "ωB97M-V": [-34.6, -24.6, -17.8, -13.0], "spread": [5.0, 4.0, 3.4, 3.0]}}]}, "notes_on_the_results": {"doubts": ["The layer is crowded, in that its weakest molecule gains 0.3 eV less than a lone one in r²SCAN+rVV10. Any one molecule's loss can relieve that, so a fast loss may only thin the layer."]}, "run_times": ["r²SCAN+rVV10 relaxation, with the learned potential PET-MAD choosing the steps, 3 runs (141 to 155 atoms): 56 to 157 s each on 16 vCPUs (AMD EPYC, Intel Xeon).", "r²SCAN+rVV10 single point, with a search for lower electronic states, 11 runs (141 to 155 atoms): 61 to 240 s each on 16 vCPUs (AMD EPYC, Intel Xeon).", "search for the step's paths with the learned potential PET-MAD and D3(BJ), 2 runs (155 atoms): 3,835 to 7,253 s each on 32 vCPUs (AMD EPYC).", "r²SCAN+rVV10 search for saddles and their ends in the DFT code, with the learned potential PET-MAD choosing the steps, 2 runs (155 atoms): 1,042 to 1,293 s each on 16 vCPUs (AMD EPYC).", "r²SCAN+rVV10 relaxation of a molecule in the DFT code, with the learned potential PET-MAD choosing the steps, 2 runs (11 to 14 atoms): 29 to 79 s each on 8 vCPUs (AMD EPYC, Intel Xeon).", "r²SCAN+rVV10 single point of a molecule in the DFT code, with a search for lower electronic states, 2 runs (11 to 14 atoms): 74 to 87 s each on 8 vCPUs (Intel Xeon).", "rev-vdW-DF2 single point of a molecule in the DFT code, with a search for lower electronic states, 2 runs (11 to 14 atoms): 48 to 63 s each on 8 vCPUs (Intel Xeon).", "optB88-vdW single point of a molecule in the DFT code, with a search for lower electronic states, 2 runs (11 to 14 atoms): 51 to 63 s each on 8 vCPUs (Intel Xeon).", "HSE06-D3(BJ) single point of a molecule in the DFT code, with a search for lower electronic states, 2 runs (11 to 14 atoms): 57 to 96 s each on 8 vCPUs (Intel Xeon).", "ωB97M-V single point of a molecule in the DFT code, with a search for lower electronic states, 2 runs (11 to 14 atoms): 149 to 237 s each on 8 vCPUs (Intel Xeon).", "rev-vdW-DF2 single point, with a search for lower electronic states (155 atoms): 32 s on 16 vCPUs (AMD EPYC).", "optB88-vdW single point, with a search for lower electronic states (155 atoms): 44 s on 16 vCPUs (AMD EPYC).", "HSE06-D3(BJ) single point, with a search for lower electronic states (155 atoms): 405 s on 16 vCPUs (Intel Xeon).", "ωB97M-V single point, with a search for lower electronic states (155 atoms): 649 s on 16 vCPUs (AMD EPYC).", "rev-vdW-DF2 single points on 3 structures in the DFT code, with a search for lower electronic states, 2 runs (155 atoms): 283 to 322 s each on 16 vCPUs (AMD EPYC, Intel Xeon).", "optB88-vdW single points on 3 structures in the DFT code, with a search for lower electronic states, 2 runs (155 atoms): 165 to 531 s each on 16 vCPUs (Intel Xeon).", "HSE06-D3(BJ) single points on 3 structures in the DFT code, with a search for lower electronic states, 2 runs (155 atoms): 432 to 669 s each on 16 vCPUs (AMD EPYC, Intel Xeon).", "ωB97M-V single points on 3 structures in the DFT code, with a search for lower electronic states, 2 runs (155 atoms): 1,498 to 2,032 s each on 16 vCPUs (AMD EPYC).", "r²SCAN+rVV10 force constants by finite differences in the DFT code, 11 runs (144 to 155 atoms): 154 to 1,668 s each on 16 vCPUs (AMD EPYC, Intel Xeon).", "r²SCAN+rVV10 force constants by finite differences in the DFT code (11 atoms): 250 s on 8 vCPUs (AMD EPYC)."]}